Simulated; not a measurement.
{"formula": "YO(NO3)", "space_group": "Pcca", "property": "orbital make-up of the electronic states", "method": {"name": "r²SCAN+rVV10, with Löwdin's projections of the states", "program": "our DFT code", "known_error": "In our tests on 61 crystals, our DFT code and VASP agreed within 0.05 eV on a centre and 1 point on a share nine times in ten, but another choice of orbitals often changes a share by 10 to 60% of itself, and typically moves a centre by 0.1 eV, or by 0.3 for an early metal's d and 0.7 for a metal's p."}, "notes": ["Our DFT code projects the states on free atoms' orbitals, made orthogonal by Löwdin's method, and our own script averages over energy, so counts and shares are approximate.", "A shell's centre is the mean energy of the middle 80% of its filled states, over all its element's atoms, and its marks are the means around their 10% and 90% points. Its count includes its share of the bonds, so a formally empty shell has one too.", "What a shell has below the lowest energy that is counted, as in the 2s bands of N, O and F, is left out, so its count can be short.", "Energies are from the valence-band top, and states are counted down to −12 eV. A shell may have gaps between its marks, so its centre is a mean and needn't be a level. Weight in a distant band can pull a mark far out, and the centre too.", "The shares of the highest filled and the lowest empty state are means over any states that are degenerate with them. Those within 0.3 eV can differ, since a flatter band nearby can outweigh that state.", "The rest of the states lies in shells that aren't named, such as most elements' outer s, or in no orbital, as between the atoms. Most metals' empty p shells aren't projected on, so their neighbours' counts and shares take in part of that weight.", "The d shell of Y is wide enough to take in part of the neighbours' states, so its weight in the filled states can be too high.", "The remaining notes are on the crystal's structure and ground state.", "The gap in r²SCAN+rVV10 is typically 20 to 30% too narrow, by our tests."], "caution": "The crystal's structure or ground state is in some doubt; see the notes after the results.", "structure": {"cell": {"a": 5.449, "b": 9.185, "c": 5.45}, "sites": [["Y", "4c", 0, 0.1228, 0.25], ["N", "4c", 0, 0.6434, 0.25], ["O", "4c", 0, 0.5136, 0.25], ["O", "4d", 0.25, 0, 0.0105], ["O", "8f", 0.1404, 0.2823, 0.8926]], "relaxed_in": "r²SCAN+rVV10", "starting_structure": "a calculated one from the Materials Project"}, "values": {"filled_shells": {"Y 4d": {"electrons_per_atom": 1.2, "centre_eV": -2.47, "lower_mark_eV": -7.2, "upper_mark_eV": -0.8}, "N 2p": {"electrons_per_atom": 1.8, "centre_eV": -8.25, "lower_mark_eV": -8.8, "upper_mark_eV": -7.5}, "O 2p": {"electrons_per_atom": 4.6, "centre_eV": -2.86, "lower_mark_eV": -8.4, "upper_mark_eV": -0.5}}, "shares_within_0.3_eV_of_the_valence_band_top_percent": {"O 2p": 94, "Y 4d": 4, "the rest": 2}, "shares_within_0.3_eV_of_the_conduction_band_bottom_percent": {"O 2p": 52, "N 2p": 40, "Y 4d": 5, "the rest": 4}, "shares_of_the_highest_filled_state_percent": {"O 2p": 93, "Y 4d": 5, "the rest": 2}, "shares_of_the_lowest_empty_state_percent": {"O 2p": 50, "N 2p": 41, "Y 4d": 5, "the rest": 3}}, "ground_state": {"method": "r²SCAN+rVV10", "program": "our DFT code", "energy_above_hull_meV_per_atom": 0, "magnetic_order": "none"}, "notes_on_the_results": {"notes": ["The remaining notes are on the crystal's structure and ground state.", "Only estimates put some other structures of this formula higher, so one may still be lower. They rest partly on a stored DFT result in our DFT code's r²SCAN, shifted by a fit to the scale of our DFT code's r²SCAN+rVV10, and partly on a structure that a learned potential relaxed, and DFT didn't."]}, "run_times": {"this_property": ["Our DFT code, r²SCAN+rVV10 single point with density of states (24 atoms, 75 k-points, 600-point k-mesh for the density of states): 26 s on 16 vCPUs (AMD EPYC)."]}}